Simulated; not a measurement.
{"formula": "LaY2Ag", "space_group": "P4mm", "property": "plasma frequency and Fermi velocity", "method": {"name": "r²SCAN", "program": "The DFT code and BoltzTraP2 26.3.1", "known_error": "In our tests on 28 metals, its plasma frequencies missed the measured ones by 13% in the median and were mostly too high, most of all in the magnets Fe and FeSn, at 1.7 and 2.6 times the measured."}, "notes": ["BoltzTraP2 interpolated the bands from 240 irreducible k-points. The sums over the Fermi surface are at 300 K, without spin–orbit coupling. The plasma frequency is Drude's, unscreened. All electrons are taken to have one mean free path λ, which isn't calculated. Correlations that make electrons heavier are left out.", "These are the figures of the magnetic order that is given, and can change much with that order.", "The remaining notes are on the crystal's structure and ground state.", "r²SCAN can give a metal moments that are too large, or that the real one lacks, and can choose the wrong order."], "caution": "The crystal's structure or ground state is in some doubt; see the notes after the results.", "structure": {"cell": {"a": 3.726, "c": 8.681}, "sites": [["La", "1a", 0, 0, 0], ["Y", "1a", 0, 0, 0.4303], ["Y", "1b", 0.5, 0.5, 0.7059], ["Ag", "1b", 0.5, 0.5, 0.2419]], "relaxed_in": "r²SCAN", "starting_structure": "a calculated one from the Alexandria database"}, "values": {"plasma_frequency_eV": 2.82, "rms_fermi_velocity_1e5_m_per_s": 3.15, "resistivity_times_mean_free_path_1e-16_ohm_m2": 20.7, "lowest_plasma_frequency_eV": 1.02, "highest_plasma_frequency_eV": 3.38, "resistivity_times_mean_free_path_along_best_axis_1e-16_ohm_m2": 14.6, "resistivity_times_mean_free_path_along_worst_axis_1e-16_ohm_m2": 127}, "ground_state": {"method": "r²SCAN", "program": "dft", "energy_above_hull_meV_per_atom": 42, "magnetic_order": "antiferromagnetic"}, "notes_on_the_results": {"notes": ["The plasma frequency is 3.38 eV in the ab plane and 1.02 along c, with a root mean square of 2.82. On their own k-mesh, these sums have 0.93 states per eV and atom at the Fermi level.", "The resistivity times λ is 14.6 × 10⁻¹⁶ Ω m² in the ab plane and 127 along c, with a harmonic mean of 20.7.", "The remaining notes are on the crystal's structure and ground state.", "Against the structure on which the magnetic orders were first compared, the lowest one's relaxation strains the crystal by up to 3.4% and shifts atoms by up to 0.07 Å."]}, "run_times": {"this_property": ["r²SCAN single point with band energies, 5 runs (8 atoms, 900 k-points, spin-polarised): from 36 s (bands at 240 k-points) to 1.8 min (bands at 320 k-points) on 16 vCPUs, summing to 5.5 min.", "BoltzTraP2, band interpolation and Boltzmann transport, 3 runs (8 atoms, 14 bands): from 4 s (45 irreducible k-points) to 5 s (240 irreducible k-points) on 4 vCPUs (AMD EPYC), summing to 14 s.", "Together these used 90 vCPU-minutes."]}}